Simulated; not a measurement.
{"formula": "TiCo3", "space_group": "R-3m", "property": "plasma frequency and Fermi velocity", "method": {"name": "r²SCAN", "program": "The DFT code and BoltzTraP2 26.3.1", "known_error": "In our tests on 28 metals, its plasma frequencies missed the measured ones by 13% in the median and were mostly too high, most of all in the magnets Fe and FeSn, at 1.7 and 2.6 times the measured."}, "notes": ["BoltzTraP2 interpolated the bands from 512 irreducible k-points. The sums over the Fermi surface are at 300 K, without spin–orbit coupling. The plasma frequency is Drude's, unscreened. All electrons are taken to have one mean free path λ, which isn't calculated. Correlations that make electrons heavier are left out.", "These are the figures of the magnetic order that is given, and can change much with that order.", "The remaining notes are on the crystal's structure and ground state.", "r²SCAN puts the magnetic metals Cr, Fe and Co too low in energy beside many of their compounds, so one that has been made can seem unstable, most of all where that element is among its competing phases.", "r²SCAN can give a metal moments that are too large, or that the real one lacks, and can choose the wrong order."], "caution": "The crystal's structure or ground state is in some doubt; see the notes after the results.", "structure": {"cell": {"a": 5.068, "c": 18.799}, "sites": [["Ti", "3a", 0, 0, 0], ["Ti", "6c", 0, 0, 0.2182], ["Co", "9e", 0.5, 0, 0], ["Co", "18h", 0.1607, 0.8393, 0.5574]], "relaxed_in": "r²SCAN", "starting_structure": "a calculated one from the Alexandria database"}, "values": {"plasma_frequency_eV": 3.08, "rms_fermi_velocity_1e5_m_per_s": 2.29, "resistivity_times_mean_free_path_1e-16_ohm_m2": 16.1, "lowest_plasma_frequency_eV": 3.06, "highest_plasma_frequency_eV": 3.11, "resistivity_times_mean_free_path_along_best_axis_1e-16_ohm_m2": 16.1, "resistivity_times_mean_free_path_along_worst_axis_1e-16_ohm_m2": 16.2, "spin_polarisation_of_current_percent": 14}, "ground_state": {"method": "r²SCAN", "program": "dft", "energy_above_hull_meV_per_atom": 66, "magnetic_order": "ferrimagnetic"}, "notes_on_the_results": {"notes": ["The plasma frequency is 3.06 eV in the ab plane and 3.11 along c, with a root mean square of 3.08.", "The resistivity times λ is 16.1 × 10⁻¹⁶ Ω m² in the ab plane and 16.2 along c, with a harmonic mean of 16.1.", "The mean plasma frequency is 2.32 eV for the majority spin and 2.02 eV for the minority spin, which add in squares. In these sums the two spins have 0.14 and 0.67 states per eV and atom, with root-mean-square velocities of 4.19 and 1.65 × 10⁵ m/s. With one relaxation time, the current's spin polarisation is 14%, in favour of the majority spin.", "The remaining notes are on the crystal's structure and ground state.", "Another structure of this formula, a measured one (COD 1523987) in space group Pm-3m, lies 22 meV per atom below the crystal."]}, "run_times": {"this_property": ["r²SCAN single point with band energies, 6 runs (12 atoms, 700 k-points, spin-polarised): from 13 s (bands at 256 k-points) to 46 s (bands at 320 k-points) on 16 vCPUs, summing to 3.4 min.", "BoltzTraP2, band interpolation and Boltzmann transport, 3 runs (12 atoms, 17 bands): from 5 s (72 irreducible k-points) to 8 s (512 irreducible k-points) on 4 vCPUs (AMD EPYC), summing to 19 s.", "Together these used 56 vCPU-minutes."]}}